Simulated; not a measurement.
{"formula": "Er5Bi3", "space_group": "Pnma", "property": "Bader charges", "method": {"name": "r²SCAN+rVV10, with Bader's analysis of the density", "program": "our DFT code", "known_error": "In our tests on ten compounds of lanthanides with 4f in the core, our DFT code's charge on the lanthanide was 0.03 to 0.08 e higher than VASP's, and no other element's differed by more."}, "notes": ["Sites are numbered by element in the order of the structure's list, and are given only where an element's atoms differ by 0.05 e or more.", "A Bader charge is not an oxidation state: in a salt it's usually smaller, and in an alloy it also counts how the atoms share the space.", "Our own script averages the atoms' charges, and gives any maximum of the density on a bond between two like atoms of a non-metal or metalloid to those atoms.", "Electrons between the atoms, as in an electride, count as an atom's unless the density has a maximum there.", "The values leave out spin–orbit coupling.", "The remaining notes are on the crystal's structure and ground state.", "Er is calculated as trivalent, with its 4f electrons held in the core, so their moment and levels are left out. Its PAW file is pslibrary's, regenerated with an added f projector that was set by agreement with VASP.", "The ground state's values with spin–orbit coupling are our DFT code's without it, plus the changes that VASP finds in r²SCAN, since our DFT code can't add it with our PAW files that hold 4f electrons in the core."], "values": {"mean_charges_e": {"Er": 1.11, "Bi": -1.85}, "charges_of_unlike_sites_e": {"Er1": 0.93, "Er2": 1.31, "Er3": 1.23, "Er4": 1.04, "Bi1": -1.96, "Bi2": -1.79}, "mean_basin_volumes_Å3": {"Er": 20.6, "Bi": 40.1}}, "structure": {"cell": {"a": 8.098, "b": 9.327, "c": 11.819}, "sites": [["Er", "4c", 0.024, 0.25, 0.0114], ["Er", "4c", 0.1857, 0.25, 0.282], ["Er", "4c", 0.3542, 0.25, 0.7847], ["Er", "8d", 0.1935, 0.0644, 0.5594], ["Bi", "4c", 0.4067, 0.25, 0.0423], ["Bi", "8d", 0.0657, 0.0042, 0.8258]], "relaxed_in": "r²SCAN+rVV10", "starting_structure": "a calculated one from the Materials Project"}, "ground_state": {"method": "r²SCAN+rVV10", "program": "our DFT code", "energy_above_hull_meV_per_atom": 0, "magnetic_order_without_4f_moments": "none"}, "run_times": {"this_property": ["Our DFT code, r²SCAN+rVV10 single point with Bader charges (32 atoms, 96 k-points): 69 s on 16 vCPUs (Intel Xeon)."]}}